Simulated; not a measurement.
{"formula": "Al2SiS", "space_group": "I-42d", "property": "band gap", "method": {"name": "HSE06, without phonons or spin–orbit coupling, but for the values that name the coupling", "program": "dft", "known_error": "In our tests on 150 semiconductors to which it gave 1 to 4 eV, HSE06 missed the measured gap by 0.3 eV on average, and was up to about 1 eV too narrow in ionic ones."}, "notes": ["HSE06's band edges were sought on its k-mesh, at points where the ground state's bands lie at or near their edges, and where its own levels pointed to a narrower gap. So a place that symmetry doesn't fix is usually taken from those bands, and is only rough.", "Coordinates of k are in the reciprocal axes of the conventional cell."], "structure": {"cell": {"a": 5.545, "c": 11.265}, "sites": [["Al", "8d", 0.2469, 0.25, 0.125], ["Si", "4a", 0, 0, 0], ["S", "4b", 0, 0, 0.5]], "relaxed_in": "r²SCAN", "starting_structure": "a calculated one from the Alexandria database"}, "values": {"band_gap_eV": 1.75, "gap_type": "indirect", "valence_top_at": "near k = (0.34, 0.34, 0)", "conduction_bottom_at": "near k = (0, 0, 0.91)", "least_direct_gap_eV": 2.15, "least_direct_gap_at": "Γ", "band_gap_with_spin_orbit_eV": 1.75}, "ground_state": {"method": "r²SCAN", "program": "dft", "energy_above_hull_meV_per_atom": 77, "band_gap_eV": 1.42, "magnetic_order": "none"}, "notes_on_the_results": {"notes": ["Spin–orbit coupling doesn't change the gap in r²SCAN on this structure, and so is taken not to change HSE06's."]}, "run_times": {"this_property": ["HSE06 single point with band energies (8 atoms, 5×5×5 k-mesh, bands at 4 k-points): 14 s on 16 vCPUs (Intel Xeon 6975P-C).", "r²SCAN+SOC single point with band energies (8 atoms, 75 k-points, with a search for the band edges over many further k-points): 12 s on 16 vCPUs (AMD EPYC).", "Together these used 6.9 vCPU-minutes.", "Of these, the runs added for a study of the band edges with spin–orbit coupling (methods run: r²SCAN+SOC) used 3.2 vCPU-minutes.", "A calculation may also rest on runs that weren't added for it."]}}